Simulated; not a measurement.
{"formula": "Ni2CuGa2", "space_group": "P4/mbm", "property": "Bader charges", "method": {"name": "r²SCAN, with Bader's analysis of the density", "program": "our DFT code", "known_error": "In our tests on over 100 crystals, our DFT code's and VASP's mean charges of an element differed by 0.01 e in the median, and by about 0.3 e at most, in perchlorates, where our DFT code's match a calculation with all the electrons."}, "notes": ["A Bader charge is not an oxidation state: in a salt it's usually smaller, and in an alloy it also counts how the atoms share the space.", "Our own script averages the atoms' charges, and gives any maximum of the density on a bond between two like atoms of a non-metal or metalloid to those atoms.", "Electrons between the atoms, as in an electride, count as an atom's unless the density has a maximum there."], "values": {"mean_charges_e": {"Ni": -0.4, "Cu": 0.09, "Ga": 0.35}, "mean_basin_volumes_Å3": {"Ni": 12.2, "Cu": 13.0, "Ga": 12.2}}, "structure": {"cell": {"a": 6.762, "c": 2.712}, "sites": [["Ni", "4g", 0.1347, 0.6347, 0], ["Cu", "2a", 0, 0, 0], ["Ga", "4h", 0.3361, 0.8361, 0.5]], "relaxed_in": "r²SCAN", "starting_structure": "a calculated one from the Alexandria database"}, "ground_state": {"method": "r²SCAN", "program": "our DFT code", "energy_above_hull_meV_per_atom": 96, "magnetic_order": "none"}, "run_times": {"this_property": ["Our DFT code, r²SCAN single point with Bader charges (10 atoms, 704 k-points): 61 s on 4 vCPUs (Intel Xeon)."]}}